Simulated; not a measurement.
{"formula": "Y2MnFeSi2", "space_group": "P-4m2", "property": "Bader charges", "method": {"name": "r²SCAN, with Bader's analysis of the density", "program": "our DFT code", "known_error": "In our tests on over 100 crystals, our DFT code's and VASP's mean charges of an element differed by 0.01 e in the median, and by about 0.3 e at most, in perchlorates, where our DFT code's match a calculation with all the electrons."}, "notes": ["A Bader charge is not an oxidation state: in a salt it's usually smaller, and in an alloy it also counts how the atoms share the space.", "Our own script averages the atoms' charges, and gives any maximum of the density on a bond between two like atoms of a non-metal or metalloid to those atoms.", "Electrons between the atoms, as in an electride, count as an atom's unless the density has a maximum there.", "The remaining notes are on the crystal's structure and ground state.", "r²SCAN puts the magnetic metals Cr, Fe and Co too low in energy beside many of their compounds, so one that has been made can seem unstable, most of all where that element is among its competing phases.", "r²SCAN can give a metal moments that are too large, or that the real one lacks, and can choose the wrong order."], "caution": "The crystal's structure or ground state is in some doubt; see the notes after the results.", "values": {"mean_charges_e": {"Y": 1.53, "Mn": 0.28, "Fe": -0.1, "Si": -1.62}, "mean_basin_volumes_Å3": {"Y": 16.8, "Mn": 13.4, "Fe": 14.3, "Si": 25.4}}, "structure": {"cell": {"a": 3.989, "c": 7.05}, "sites": [["Y", "2g", 0, 0.5, 0.3352], ["Mn", "1a", 0, 0, 0], ["Fe", "1b", 0.5, 0.5, 0], ["Si", "2g", 0, 0.5, 0.7854]], "relaxed_in": "r²SCAN", "starting_structure": "a calculated one from the Open Quantum Materials Database"}, "ground_state": {"method": "r²SCAN", "program": "our DFT code", "energy_above_hull_meV_per_atom": 58, "magnetic_order": "antiferromagnetic", "kind_of_order_is_decided_in_this_method": false}, "notes_on_the_results": {"notes": ["The remaining notes are on the crystal's structure and ground state.", "The magnetic order is undecided, since the lowest states are too close to rank with confidence.", "In its magnetic order, a distortion strains the crystal by up to 0.9% and shifts atoms by up to 0.02 Å, which is averaged out in the structure that is given."]}, "run_times": {"this_property": ["Our DFT code, r²SCAN single point with Bader charges (12 atoms, 432 k-points, spin-polarised): 1.7 min on 16 vCPUs (AMD EPYC)."]}}